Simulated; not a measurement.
{"formula": "La4YSn3", "space_group": "I4/mcm", "property": "Mössbauer parameters", "of": {"nucleus": "119Sn"}, "method": {"name": "r²SCAN", "program": "dft", "known_error": "In our tests its isomer shifts missed 27 measured ones by 0.12 mm/s on average, and its splittings were typically a quarter off, and too large for tin(II)."}, "notes": ["The parameters are for atoms at rest. Velocities are for the γ ray of 23.87 keV. The splitting has the sign of eQVzz, for the excited level's tabulated quadrupole moment Q of −132 mb (Stone, IAEA, INDC(NDS)-0833, 2021). A site's number counts its element's sites in the structure's order.", "The hyperfine field rests on the calculated magnetic order, leaves out its orbital and dipolar parts, and isn't given as a value. At Sb in Pd₂MnSb it was 15% too large (Phys. Rev. C 13, OSTI 7362589).", "The isomer shift is against CaSnO₃ or SnO₂, from the density at the nucleus by a straight line that is fitted to the measured shifts of 27 sites. How well it ranks similar crystals hasn't been tested.", "Spin–orbit coupling is left out, which can move the gradients at and beside Sn. In our tests it moved some heavy elements' by next to nothing, and Bi's in Bi₂Se₃ by over half.", "The gradients are those of the magnetic state, whose order, uneven filling of the orbitals or slight distortion can give a site a gradient or an asymmetry that the structure's symmetry forbids.", "Where the asymmetry is near 1, the signs and Vzz's axis say little.", "The remaining notes are on the crystal's structure and ground state.", "r²SCAN can give a metal moments that are too large, or that the real one lacks, and can choose the wrong order."], "caution": "The crystal's structure or ground state is in some doubt; see the notes after the results.", "structure": {"cell": {"a": 12.634, "c": 6.401}, "sites": [["La", "16k", 0.0872, 0.2201, 0], ["Y", "4b", 0, 0.5, 0.25], ["Sn", "4a", 0, 0, 0.25], ["Sn", "8h", 0.1544, 0.6544, 0]], "relaxed_in": "r²SCAN", "starting_structure": "a guess, made by putting other elements into another crystal's structure, and relaxing or resizing it with learned potentials"}, "values": {"sites": {"Sn1": {"isomer_shift_mm_per_s": 1.92, "quadrupole_splitting_mm_per_s": -1.64, "Vzz_1e21_V_per_m2": 19.8, "asymmetry": 0, "Vzz_axis": "along c (towards a neighbouring Sn)", "contact_hyperfine_field_T": null}, "Sn2": {"isomer_shift_mm_per_s": 1.79, "quadrupole_splitting_mm_per_s": -0.65, "Vzz_1e21_V_per_m2": 6.95, "asymmetry": 0.89, "Vzz_axis": "along c", "contact_hyperfine_field_T": null}}, "mean_isomer_shift_mm_per_s": 1.83}, "ground_state": {"method": "r²SCAN", "program": "dft", "energy_above_hull_meV_per_atom": 0, "magnetic_order": "ferromagnetic", "kind_of_order_is_decided_in_this_method": false}, "notes_on_the_results": {"notes": ["At Sn1 the calculation gives a contact hyperfine field of +1.7 T, counted as positive along the crystal's net spin moment.", "At Sn2 the calculation gives a contact hyperfine field of −1.6 T, counted as positive along the crystal's net spin moment.", "By Löwdin's projections, Sn1's valence shell holds 1.36 s and 2.97 p electrons, of which the p orbital along the axis of Vzz holds 0.81 electrons, and the two across it 1.08 each on average; Sn2's valence shell holds 1.38 s and 3.24 p electrons, of which the p orbital along the axis of Vzz holds 1.06 electrons, and the two across it 1.09 each on average. These counts move charge from anions to cations, so they compare only between sites with like neighbours, and to about 0.03 electron. In our tests such counts followed large changes of a gradient, but not always those of about 10%. In a few test crystals an s electron was worth about +3.6 mm/s of shift, and a p electron −0.4.", "The remaining notes are on the crystal's structure and ground state.", "The magnetic order is undecided, since the lowest states are too close to rank with confidence."]}, "run_times": {"this_property": ["r²SCAN single point with electric field gradients, 2 runs (16 atoms, spin-polarised): 58 s (180 k-points) and 1.9 min (360 k-points) on 16 vCPUs.", "r²SCAN single point (16 atoms, 192 k-points, spin-polarised): 87 s on 16 vCPUs (AMD EPYC).", "Together these used 70 vCPU-minutes."]}}